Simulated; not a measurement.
{"formula": "BaPdPtSn2", "space_group": "I-4m2", "property": "electric field gradients and quadrupole couplings", "method": {"name": "r²SCAN", "program": "our DFT code", "known_error": "These runs use's own PAW data, which differ from the ground state's."}, "notes": ["The gradients are for atoms at rest. Vzz is the tensor's principal value of largest size. A coupling is the size of eQVzz/h, for the isotope's tabulated quadrupole moment Q (Stone, IAEA, INDC(NDS)-0833, 2021).", "Spin–orbit coupling is left out, which can move the gradients at and beside Pt and Sn. In our tests it moved some heavy elements' by next to nothing, and Bi's in Bi₂Se₃ by over half.", "We haven't compared a gradient at Pt with measurement, so the known error doesn't cover it."], "caution": "Some of these results are doubtful; see the notes after them.", "values": {"sites": {"Ba": {"Vzz_1e21_V_per_m2": -6.49, "asymmetry": 0.0, "isotope": "137Ba", "quadrupole_coupling_size_MHz": 37.0, "highest_NQR_line_MHz": 18.5}, "Pd": {"Vzz_1e21_V_per_m2": 2.52, "asymmetry": 0.0, "isotope": "105Pd", "quadrupole_coupling_size_MHz": 40.2, "highest_NQR_line_MHz": 12.1}, "Pt": {"Vzz_1e21_V_per_m2": 5.08, "asymmetry": 0.0, "Vzz_axis": "along c"}, "Sn": {"Vzz_1e21_V_per_m2": 11.4, "asymmetry": 0.27}}}, "structure": {"cell": {"a": 4.789, "c": 11.073}, "sites": [["Ba", "2a", 0, 0, 0], ["Pd", "2c", 0, 0.5, 0.25], ["Pt", "2d", 0, 0.5, 0.75], ["Sn", "4e", 0, 0, 0.3569]], "relaxed_in": "r²SCAN", "starting_structure": "a calculated one from the Alexandria database"}, "ground_state": {"method": "r²SCAN", "program": "our DFT code", "energy_above_hull_meV_per_atom": 68, "magnetic_order": "none"}, "notes_on_the_results": {"notes": ["By Löwdin's projections in our DFT code, Pt's d orbitals hold 9.12 electrons, and dxy + dx²−y² − (dxz + dyz)/2 − dz² is −0.05, with z along the axis of Vzz. These counts move charge from anions to cations, so they compare only between sites with like neighbours, and to about 0.03 electron. A positive imbalance makes Vzz more positive, but uneven p orbitals, which aren't counted, often outweigh it.", "The gradient at Pd and Pt is what is left of large parts that cancel. In our repeats of gradients over 0.3 × 10²¹ V/m² that passed our other checks, our DFT code's and VASP's sizes differed by over a quarter at 3 of 36 sites of Pd.", "At Ba, Pd and Sn, a coarser mesh of k-points may change the gradient by up to a quarter, or by 0.04 × 10²¹ V/m² where it is small.", "The remaining notes are on the crystal's structure and ground state.", "The crystal lies 68 meV per atom above another structure of this formula, one built by analogy with a form of BaPtAuSn₂, in space group P4/nmm."]}, "run_times": {"this_property": ["Our DFT code, r²SCAN single point with electric field gradients (5 atoms, 3,200 k-points): 44 s on 4 vCPUs (Intel Xeon).", "Our DFT code, r²SCAN single point with electric field gradients on a coarser k-mesh as a check (5 atoms, 1,600 k-points): 26 s on 4 vCPUs (Intel Xeon).", "Our DFT code, r²SCAN single point (5 atoms, 864 k-points): 33 s on 4 vCPUs (Intel Xeon).", "Together these used 6.9 vCPU-minutes."]}}